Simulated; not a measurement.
{"formula": "EuNi6S8", "space_group": "R-3", "property": "magnetic moments under pressure", "method": {"name": "r²SCAN, from cells of slightly less and more volume with the shape and atoms relaxed, at 0 K", "program": "dft", "known_error": "In our tests of r²SCAN on three strongly magnetic metals, the net moment's fall with pressure was within 12% of the measured one in two of them, but three times too small in YFe₂, and in 29 crystals whose d ln m/d ln V was 1 or more, another meta-GGA found no magnetic order in half, and typically differed by a factor of two in the rest."}, "notes": ["The remaining notes are on the crystal's structure and ground state.", "r²SCAN can make the volume of a compound of divalent Eu 5% too small.", "r²SCAN can choose the wrong magnetic order in a metal."], "caution": "The crystal's structure or ground state is in some doubt; see the notes after the results.", "values": {"log_moment_slope_with_log_volume": 0.24, "hydrostatic_bulk_modulus_GPa": 62.9}, "structure": {"cell": {"a": 8.861, "c": 10.948}, "sites": [["Eu", "3a", 0, 0, 0], ["Ni", "18f", 0.0223, 0.1977, 0.3915], ["S", "6c", 0, 0, 0.2594], ["S", "18f", 0.0266, 0.4012, 0.2465]], "relaxed_in": "r²SCAN", "starting_structure": "a calculated one from the Materials Project"}, "ground_state": {"method": "r²SCAN", "program": "dft", "energy_above_hull_meV_per_atom": 92, "magnetic_order": "ferromagnetic"}, "notes_on_the_results": {"notes": ["With 2% less and more volume (steps of 0.02 in ln V), and the shape and atoms relaxed, in the same magnetic order, the pressure changes by +1.33 and −1.18 GPa, which is a bulk modulus of 62.9 GPa. Each 1% of volume changes a by 0.40% and c by 0.20%.", "The integral of the spin density's size, which is 0.59 μB per atom, changes by −0.55% when squeezed and by +0.42% when stretched, so d ln m/d ln V is 0.24. The net moment changes by +0.011 and −0.001 μB per formula unit.", "The remaining notes are on the crystal's structure and ground state.", "r²SCAN puts europium's filled 4f states too high, which often closes a gap, and then makes its magnetic order unreliable. In that functional the crystal's electrons nearly fill whole bands, so the real one may well be a semiconductor."]}, "run_times": {"this_property": ["r²SCAN relaxation in a fixed cell, 5 runs (15 atoms, 432 k-points, spin-polarised): from 36 s (2 steps) to 62 s (3 steps) on 16 vCPUs (AMD EPYC), summing to 4.3 min."]}}